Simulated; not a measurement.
{"formula": "Rb2HgPdBr6", "space_group": "I4/mmm", "property": "effective masses", "method": {"name": "r²SCAN+rVV10 without spin–orbit coupling or phonons, as the bare bands' conductivity masses, averaged over each edge's carriers at 300 K", "program": "The DFT code and BoltzTraP2 26.3.1"}, "notes": ["A carrier's mass is the harmonic mean over directions.", "The distance to the next band is the least at one k-point, among the states within 0.1 eV of the edge.", "Coordinates of k are in the reciprocal axes of the conventional cell."], "caution": "Some of these results are doubtful; see the notes after them.", "values": {"electron_mass_mₑ": 0.4, "electron_masses_by_direction_mₑ": {"in the ab plane": 2.0, "along c": 0.15}, "electron_density_of_states_mass_mₑ": 1.5, "effective_density_of_conduction_states_at_300_K_per_cm3": 4.7e+19, "conduction_bottom_at": "zone-boundary point k = (0.5, 0.5, 0.5)", "distance_to_the_next_conduction_band_eV": 1.79, "hole_mass_mₑ": 0.49, "hole_masses_by_direction_mₑ": {"in the ab plane": 1.8, "along c": 0.2}, "hole_density_of_states_mass_mₑ": 1.5, "effective_density_of_valence_states_at_300_K_per_cm3": 4.7e+19, "valence_top_at": "near k = (0.05, 0, 0.33)", "distance_to_the_next_valence_band_eV": 0.66}, "structure": {"cell": {"a": 7.708, "c": 10.863}, "sites": [["Rb", "4d", 0, 0.5, 0.25], ["Hg", "2a", 0, 0, 0], ["Pd", "2b", 0, 0, 0.5], ["Br", "4e", 0, 0, 0.2307], ["Br", "8h", 0.274, 0.274, 0]], "relaxed_in": "r²SCAN+rVV10", "starting_structure": "a calculated one, made by putting other elements into a structure from the Materials Project or the Crystallography Open Database and relaxing it with the learned potential PET-OMat"}, "ground_state": {"method": "r²SCAN+rVV10", "program": "dft", "energy_above_hull_meV_per_atom": 19, "magnetic_order": "none"}, "notes_on_the_results": {"notes": ["The gap of these bands, 0.75 eV, is well under HSE06's with spin–orbit coupling, 1.52, so a light band's mass is probably too light.", "The remaining notes are on the crystal's structure and ground state.", "In our tests on compounds of Rh, Ir, Pd, Pt or Au with oxygen or a halogen, so narrow a gap in r²SCAN+rVV10 was typically 45 to 65% narrower than HSE06's, which may itself be too wide."], "on_the_method": {"known_error": "These bands' gap is far from HSE06's, which our tests don't cover, and a light band's mass can then be off by a factor of two or more."}}, "run_times": {"this_property": ["r²SCAN+rVV10 single point with band energies, 2 runs (10 atoms, 75 k-points): 13 s (bands at 1 k-point) and 20 s (bands at 27 k-points) on 4 vCPUs (Intel Xeon).", "r²SCAN+rVV10 single point with band energies, 5 runs (10 atoms, 75 k-points): from 6 s (bands at 254 k-points) to 18 s (bands at 152 k-points) on 16 vCPUs, summing to 66 s.", "BoltzTraP2, band interpolation and Boltzmann transport (10 atoms, 2 bands, 652 irreducible k-points): 12 s on 4 vCPUs (AMD EPYC).", "Together these used 21 vCPU-minutes."]}}